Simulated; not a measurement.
{"formula": "HfB2O5", "space_group": "P2_1/c", "property": "the elastic constants, and the bulk, shear and Young's moduli", "method": {"name": "small strains, starting from the crystal as relaxed in revTPSS", "program": "VASP 6.6.1", "run_in": "revTPSS", "as_run": ["VASP strained the relaxed crystal, in revTPSS."], "in_general": "The cell is strained slightly along each independent direction, its atoms are relaxed, and the elastic constants are read from the stresses, in the ground state's own method and magnetic order. The moduli are Hill's means for a dense polycrystal at 0 K. They say how a perfect crystal gives at first, and nothing of when it yields or breaks. Our DFT code, VASP or ABINIT gives the forces and stresses, and our own scripts fit the constants to them. Outside our DFT code they also relax the atoms, and they correct VASP's stress for its cutoff."}, "notes": ["VASP strained the relaxed crystal, in revTPSS."], "values": {"bulk_modulus_in_GPa": 231, "shear_modulus_in_GPa": 143, "Young's_modulus_in_GPa": 355}, "structure": {"cell": {"a": 4.388, "b": 6.923, "c": 8.993, "beta": 90.74}, "sites": [["Hf", "4e", 0.0011, 0.1125, 0.1709], ["B", "4e", 0.4643, 0.087, 0.6663], ["B", "4e", 0.4733, 0.7286, 0.5766], ["O", "4e", 0.2124, 0.5907, 0.821], ["O", "4e", 0.2319, 0.5962, 0.5322], ["O", "4e", 0.3022, 0.1554, 0.8079], ["O", "4e", 0.3293, 0.6053, 0.1509], ["O", "4e", 0.3457, 0.2217, 0.5545]], "relaxed_in": "revTPSS", "starting_structure": "a calculated one from the Materials Project"}, "notes_on_the_results": {"notes": ["Elastic constants in GPa (atoms relaxed under strains of about 1%, x along a and y in the plane of a and b): C₁₁ = 401, C₁₂ = 144, C₁₃ = 108, C₂₂ = 450, C₂₃ = 151, C₃₃ = 440, C₄₄ = 151, C₅₅ = 137, C₆₆ = 135, C₁₅ = −29.3, C₂₅ = −1.8, C₃₅ = −28.6, C₄₆ = −9.4.", "A polycrystal, by Hill's mean: bulk modulus 231 GPa, shear modulus 143 GPa, Young's modulus 355 GPa, Poisson's ratio 0.24."]}, "run_times": {"this_calculation": ["The learned potential PET-OMat, finite-difference Hessian to precondition DFT's relaxation, 9 runs (32 atoms): 13 to 24 s each on 4 vCPUs, summing to 2.9 min.", "VASP, revTPSS relaxation in a fixed cell for the elastic constants, 9 runs (32 atoms, 72 k-points): from 6.4 min to 11 min (both of those: 3 steps) on 16 vCPUs, summing to 79 min.", "Together these used 21 vCPU-hours."]}}